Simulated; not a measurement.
{"material": "amorphous Ti₅₇Nb₄₃ oxide", "family": "optical oxide films and glasses", "design": {"base": "Ti", "second": "Nb", "second_percent": 43, "third": null, "third_percent": 0, "fourth": null, "fourth_percent": 0}, "nominal_atomic_percent": {"Nb": 13.37, "O": 68.9, "Ti": 17.73}, "method": "The learned potential PET-MAD-S 1.6 cooled 6 melts of about 102 atoms (starting temperature 3200 to 3800 K) at 71 to 84 K/ps, with its pressure corrected to DFT's, to 45% of their starting temperature, and then to 300 K in a few ps. r²SCAN+rVV10 then relaxed each glass's atoms and volume at 0 K. Springs kept the hot anions from pairing. So fast a quench leaves more disorder than a real glass has, and the composition may really crystallise or unmix. VASP then calculated the cells in r²SCAN+rVV10 at one k-point, without spin. A cell counts as relaxed if no force is over 0.15 eV/Å. A learned potential proposes how the ions follow a strain or a field, and directions in which it slides are pinned. That can leave one cell's modulus a fifth too high. The moduli are Voigt's averages, an upper bound. Neighbours are counted within 1.32 times the cation's usual distance to its three nearest anions, and their means are over the cations. The mean bond length averages each kind of bond's median. The formation energy is from the elements' crystals and molecules, whose runs had their own cutoff and k-meshes, with no correction. The electrons' responses are plain r²SCAN's. The spectrum is of independent electrons on a finer mesh, with the empty bands raised by HSE06's shift. Tauc's line is fitted where α is 30,000 to 200,000 per cm, and no gap is given where it ends well below the cells' lowest transitions. The index is at 633 nm, from ε∞ in a finite field, with that spectrum's dispersion.", "check_against_measurements": {"summary": "Against measurements on dense films and bulk glasses of oxides and oxynitrides, this method's mean error, and its root-mean-square error in a change, were: density 1% low and 5% (45 cases); Young's modulus 18% low and 21% (29 cases); index 1% high and 3% (34 cases); dielectric constant κ 3% low and 37% (76 cases); Tauc gap 13% low and 23% (31 cases, and 1 with no value). Over amorphous materials of all sorts, they were 1% high and 2% for 50 bond lengths, and 1% high and 13% for 53 coordination numbers. No formation energy or thermal conductivity was compared.", "properties": {"density": {"bar": "met", "least_change_taken_as_resolved": "12%"}, "Young's modulus": {"bar": "missed, with an error in a change of 21% (23% among films), against a bar of 11% and 64% for predicting no change", "least_change_taken_as_resolved": "26%"}, "refractive index": {"bar": "missed, with an error in a change of 4.1% among films, against a bar of 3.5% and 19% for predicting no change", "least_change_taken_as_resolved": "7%"}, "dielectric constant κ": {"bar": "missed, with an error in a change of 37% (45% among films), against a bar of 15% and 90% for predicting no change", "least_change_taken_as_resolved": "57%"}, "Tauc gap": {"bar": "missed, with an error in a change of 23%, against a bar of 9% and 39% for predicting no change", "least_change_taken_as_resolved": "26%"}, "mean bond length": {"bar": "missed, with an error in a change of 2.7% among films, against a bar of 2% and 22% for predicting no change", "least_change_taken_as_resolved": "4%"}, "mean coordination number": {"bar": "missed, with an error in a change of 13% (15% among films), against a bar of 10% and 69% for predicting no change", "least_change_taken_as_resolved": "17%"}}}, "density_g_per_cm3": {"mean": 4.163, "standard_error": 0.071, "cells": 6}, "youngs_modulus_gpa": {"mean": 87.765, "standard_error": 5.071, "cells": 5}, "refractive_index": {"mean": 2.316, "standard_error": 0.033, "cells": 4}, "static_dielectric_constant": {"mean": 27.476, "standard_error": 1.76, "cells": 4}, "tauc_gap_ev": {"mean": 4.085, "standard_error": 0.062, "cells": 4}, "mean_coordination": {"mean": 5.568, "standard_error": 0.057, "cells": 6}, "mean_bond_length_angstrom": {"mean": 1.941, "standard_error": 0.004, "cells": 6}, "formation_energy_ev_per_atom": {"mean": -3.072, "standard_error": 0.004, "cells": 6}, "reuss_lower_bound_on_youngs_modulus_gpa": 79.855, "neighbours": {"Nb": {"O": {"number": 5.805, "median_distance_angstrom": 1.969}}, "O": {"Nb": {"number": 1.131, "median_distance_angstrom": 1.969}, "Ti": {"number": 1.382, "median_distance_angstrom": 1.917}}, "Ti": {"O": {"number": 5.389, "median_distance_angstrom": 1.917}}}, "spectrum": {"note": "Near and below the gap it includes the defect states that so fast a quench leaves.", "photon_energy_ev": [3.1, 3.6, 4.1, 4.6, 5.1, 5.6, 6.1, 6.6, 7.1], "epsilon_2": [0.0, 0.0, 0.084, 1.359, 4.728, 6.749, 7.011, 6.417, 5.842]}, "notes_on_the_results": {"remarks": ["Cell 4 gave no elastic constants. They came out unstable, which this method's noise can cause.", "HSE06's highest filled and lowest empty levels at Γ, which may be a defect's, lie 4.09, 4.00, 4.26, 4.01 eV apart in the cells. It puts the six levels on each side of the gap 1.12 eV further apart, on average, than r²SCAN does.", "Tauc's line is fitted to the cells' mean r²SCAN spectrum of independent electrons, raised by that much, where α is 30,000 to 200,000 cm⁻¹. α first reaches 10,000 cm⁻¹ at 4.20 eV and 100,000 cm⁻¹ at 4.60 eV.", "The cells' own indices are 2.284, 2.402, 2.249, 2.328, and those cells' mean density is 4.180 g/cm³."]}, "run_times": ["melt and quench on the learned potential PET-MAD-S 1.6 (with VASP's single points, to correct its pressure), 6 runs (96 to 103 atoms): 5,205 to 5,904 s each on 4 vCPUs (AMD EPYC).", "r²SCAN+rVV10 relaxation in VASP, 6 runs (96 to 103 atoms): 437 to 1,441 s each on 16 vCPUs (AMD EPYC, Intel Xeon).", "r²SCAN response to a field in VASP, 4 runs (96 to 103 atoms): 1,576 to 2,802 s each on 16 vCPUs (AMD EPYC, Intel Xeon).", "r²SCAN+rVV10 force constants in VASP, 4 runs (96 to 103 atoms): 619 to 1,651 s each on 16 vCPUs (AMD EPYC, Intel Xeon).", "r²SCAN+rVV10 elastic constants in VASP, 5 runs (103 atoms): 1,748 to 3,367 s each on 16 vCPUs (AMD EPYC).", "HSE06 levels in VASP, 4 runs (96 to 103 atoms): 172 to 397 s each on 16 vCPUs (AMD EPYC, Intel Xeon).", "r²SCAN optical spectrum in VASP, 4 runs (96 to 103 atoms): 699 to 1,243 s each on 16 vCPUs (AMD EPYC, Intel Xeon).", "r²SCAN+rVV10 elastic constants in VASP, with no result: 960 s on 16 vCPUs (AMD EPYC)."]}